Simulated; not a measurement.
{"formula": "V5Mo2Al", "space_group": "I4/mmm", "property": "relaxed structure and formation energy", "method": {"name": "r²SCAN", "program": "dft", "known_error": "On alloys and other crystals with few anions or none in our tests, it missed measured formation enthalpies by 0.05 eV per atom and volumes by 1.5% on average. Its competing phases and elements may have used any of our builds. Put on one zero, their energies agreed within 0.13 meV per atom in nine of ten, but about one magnetic run in fifty ended in another state."}, "notes": ["A learned potential took the relaxation's first steps, and DFT finished it. No distortion of lower symmetry was looked for, except any that an order of spins or orbitals brings, so the crystal may be unstable against one.", "The hull is built from a list of measured and predicted phases of these elements, in the same method. Most of those were relaxed by a learned potential and then loosely by DFT, which in a few left the potential's cell as it was.", "In our tests the cohesive energies of 22 transition metals missed by 0.4 eV per atom on average, and a compound carries its elements' errors in proportion.", "The states at the Fermi level are averaged over about 0.1 eV.", "A label such as V1 counts that element's sites, in the structure's order.", "The formation energy is relative to bcc V, bcc Mo and fcc Al.", "Our list of phases has no other structure of this formula, so none was compared."], "values": {"formation_energy_eV_per_atom": -0.164, "energy_above_hull_meV_per_atom": 40, "cohesive_energy_eV_per_atom": 4.94, "band_gap_eV": 0.0, "states_at_fermi_level_per_eV_per_atom": 0.67, "unenhanced_sommerfeld_coefficient_mJ_per_K2_per_mol_of_atoms": 1.59, "density_g_per_cm3": 7.03, "volume_Å3_per_atom": 13.98, "magnetic_order": "none", "dimensions_of_bonding": 3, "is_polar": false, "nearest_neighbours_Å": {"V–Al": 2.63, "V–Mo": 2.63, "V–V": 2.63}, "neighbours": {"V1": "8 V at 2.63 Å, 4 Mo at 3.03 Å and 2 Al at 3.05 Å", "V2": "8 V (2 at 2.63, 4 at 3.03 and 2 at 3.05 Å), 4 Mo at 2.63 Å and 2 Al at 2.63 Å", "Mo": "10 V (8 at 2.63 and 2 at 3.03 Å), 2 Al at 3.03 Å and 2 Mo at 3.05 Å", "Al": "10 V (8 at 2.63 and 2 at 3.05 Å) and 4 Mo at 3.03 Å"}, "lowest_mixture_of_other_formulas": [{"formula": "V3Al", "space_group": "Fm-3m", "share_of_atoms": 0.5, "formation_energy_eV_per_atom": -0.278, "structure_is_from": "our own calculations"}, {"formula": "VMo", "space_group": "Pm-3m", "share_of_atoms": 0.5, "formation_energy_eV_per_atom": -0.13, "structure_is_from": "OQMD"}], "energy_above_that_mixture_meV_per_atom": 40}, "structure": {"cell": {"a": 6.051, "c": 6.108}, "sites": [["V", "2a", 0, 0, 0], ["V", "8f", 0.25, 0.25, 0.25], ["Mo", "4c", 0, 0.5, 0], ["Al", "2b", 0, 0, 0.5]], "relaxed_in": "r²SCAN", "before_relaxation": {"source": "a calculated one from the Alexandria database", "space_group": "I4/mmm", "cell": {"a": 6.086, "c": 6.15}, "sites": [["V", "2a", 0, 0, 0], ["V", "8f", 0.25, 0.25, 0.25], ["Mo", "4c", 0, 0.5, 0], ["Al", "2b", 0, 0, 0.5]]}}, "notes_on_the_results": {"notes": ["The relaxed crystal is itself among the listed phases, one from Alexandria.", "No lower state came from starting with parallel or opposed spins. The first, coarse run had moments, which died in the relaxation."]}, "run_times": {"relaxation_and_ground_state": ["The learned potential PET-OMat, first guess at the structure, which DFT may not use (8 atoms): 7 s on 4 vCPUs (AMD EPYC).", "r²SCAN single point, 13 runs: from 8 s (8 atoms, 256 k-points, light settings) to 37 s (16 atoms, 128 k-points, spin-polarised, light settings) on 4 vCPUs (AMD EPYC), summing to 4.4 min.", "r²SCAN single point (16 atoms, 128 k-points, spin-polarised, light settings): 13 s on 16 vCPUs (AMD EPYC).", "r²SCAN relaxation, 3 runs (8 atoms): from 9 s (7×7×7 k-mesh, spin-polarised, 4 steps) to 11 s (768 k-points, 5 steps) on 16 vCPUs (AMD EPYC), summing to 30 s.", "r²SCAN single point with band energies (8 atoms, 8×8×8 k-mesh, bands at 197 k-points): 21 s on 4 vCPUs (AMD EPYC).", "Together these used 31 vCPU-minutes."]}}